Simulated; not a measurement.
{"formula": "GaP", "space_group": "F-43m", "property": "a dopant's or impurity's charge states, levels and formation energy", "of": {"defect": "interstitial Cr"}, "series": ["Guests between the atoms in GaP (F-43m)", "Cr between the atoms in different crystals"], "results": {"r²SCAN": {"method": {"name": "r²SCAN supercell at one k-point, searched from several starting structures in PBEsol, corrected for its size, and set against HSE06's band edges, with the energies of the states that are stable or nearly so from a larger supercell of 128 atoms", "program": "VASP 6.6.1 for the supercells and the alignment of the band edges, and our DFT code for the host's permittivities, gap in HSE06 and competing phases, with our own scripts for the search, the relaxations and the size correction", "known_error": "As it's run here, against 10 measured levels of interstitials (all in Si or Ge), this method was 0.08 eV off on average, or 7% of the gap (18% at worst), where guessing mid-gap is 27% off. Any that it didn't find in the gap (2) count as at its edge. That passed our mark. The tests of the method as it's run here weren't blind: the calculation, and our rules for which values count, were refined after results on those cases had been seen, though nothing was fitted to them. Formation energies were checked only for 8 interstitial 3d metals in Si, and were 0.43 eV (16%) from measured ones on average, and mostly too low.", "formation_energies": "They are VASP's, all raised by 0.03 eV, which is our DFT code's difference from it on single points at a charge of +1, each with its own elements. That is because VASP's PAW files here are lighter."}, "values": {"host_band_gap_in_HSE06_eV": 2.26, "stable_charges": [2, 1, 0, -1], "transition_levels": [{"charges": "+2/+1", "above_valence_band_eV": 0.12, "below_conduction_band_eV": 2.14}, {"charges": "+1/0", "above_valence_band_eV": 2.0, "below_conduction_band_eV": 0.26}, {"charges": "0/-1", "above_valence_band_eV": 2.25, "below_conduction_band_eV": 0.01}], "formation_energy_with_fermi_level_at_valence_band_top_eV": {"+3": 1.75, "+2": 1.02, "+1": 1.15, "0": 3.15, "-1": 5.4, "-2": 8.31}, "formation_energy_with_fermi_level_in_mid_gap_eV": 2.28, "growth_for_these_energies": {"favours_the_defect": "most", "chemical_potentials_from_elements_at_0_K_eV": {"Cr": -0.19}, "in_equilibrium_with": ["solid CrGa₄ from the Materials Project", "solid CrP from the Materials Project"]}, "unpaired_electrons": {"+2": 4, "+1": 5, "0": 4, "-1": 3}}, "bader_charges": {"method": "Bader's partition of r²SCAN's density in our DFT code, on VASP's structures and spins, in units of e. They are usually much smaller than formal charges.", "by_the_cell's_charge": {"+2": {"guest": 0.94, "nearest_neighbours": [{"element": "Ga", "count": 5, "mean_charge": 0.89, "in_the_perfect_crystal": 0.92}, {"element": "P", "count": 4, "mean_charge": -1.0, "in_the_perfect_crystal": -0.92}]}, "+1": {"guest": 0.83, "nearest_neighbours": [{"element": "Ga", "count": 6, "mean_charge": 0.89, "in_the_perfect_crystal": 0.92}, {"element": "P", "count": 4, "mean_charge": -1.03, "in_the_perfect_crystal": -0.92}]}, "0": {"guest": 0.74, "nearest_neighbours": [{"element": "Ga", "count": 4, "mean_charge": 0.83, "in_the_perfect_crystal": 0.92}, {"element": "P", "count": 4, "mean_charge": -1.04, "in_the_perfect_crystal": -0.92}]}, "−1": {"guest": 0.65, "nearest_neighbours": [{"element": "Ga", "count": 6, "mean_charge": 0.83, "in_the_perfect_crystal": 0.92}, {"element": "P", "count": 4, "mean_charge": -1.06, "in_the_perfect_crystal": -0.92}]}}}, "second_code": {"method": "Our DFT code repeated the stable states in r²SCAN as single points on VASP's structures and spins, with its own PAW files and its own energies of the elements. It then searched each for a lower electronic state, with the spin free and the atoms held. The structures, the band edges, any change in a larger supercell and any hydrogen-like estimate are taken from the first calculation, so those aren't checked.", "levels_above_valence_band": {"(+2/+1)": {"VASP_eV": 0.12, "dft_eV": 0.14, "difference_as_percent_of_the_gap": 0.6}, "(+1/0)": {"VASP_eV": 2.0, "dft_eV": 2.0, "difference_as_percent_of_the_gap": -0.2}, "(0/−1)": {"VASP_eV": 2.25, "dft_eV": 2.24, "difference_as_percent_of_the_gap": -0.1}}, "formation_energy_from_the_elements_in_mid_gap": {"VASP_eV": 2.06, "dft_eV": 2.09, "difference_as_percent": 1.4}, "search_by_charge": {"+2": "It found no state more than 0.05 eV lower.", "+1": "It found no state more than 0.05 eV lower.", "0": "It found no state more than 0.05 eV lower.", "−1": "It found no state more than 0.05 eV lower."}}}, "HSE06": {"method": {"name": "HSE06 supercell at one k-point, with the atoms relaxed from where r²SCAN left them after a search in PBEsol, and corrected for its size, with r²SCAN's changes of energy in a larger supercell of 128 atoms", "program": "Our DFT code, after the semilocal runs in VASP 6.6.1, with our own scripts for the search, the relaxations and the size correction", "known_error": "As it's run here, against 9 measured levels of interstitials (all in Si or Ge), this method was 0.13 eV off on average, or 12% of the gap (28% at worst), where guessing mid-gap is 26% off. Any that it didn't find in the gap (2) count as at its edge. That missed our pass mark, since it lacked over a fifth of the levels. It gave no value for 1 more. The tests of the method as it's run here weren't blind: the calculation, and our rules for which values count, were refined after results on those cases had been seen, though nothing was fitted to them."}, "values": {"host_band_gap_eV": 2.26, "stable_charges": [2, 1, 0], "transition_levels": [{"charges": "+2/+1", "above_valence_band_eV": 0.01, "below_conduction_band_eV": 2.25}, {"charges": "+1/0", "above_valence_band_eV": 2.2, "below_conduction_band_eV": 0.06}]}}, "DD-RSH-CAM": {"method": {"name": "DD-RSH-CAM supercell at one k-point, with the atoms relaxed from where r²SCAN left them after a search in PBEsol, and also from where the other hybrid did, and corrected for its size, with r²SCAN's changes of energy in a larger supercell of 128 atoms", "program": "Our DFT code, after the semilocal runs in VASP 6.6.1, with our own scripts for the search, the relaxations and the size correction", "known_error": "As it's run here, against 9 measured levels of interstitials (all in Si or Ge), this method was 0.23 eV off on average, or 20% of the gap (54% at worst), and mostly too high, where guessing mid-gap is 26% off. Any that it didn't find in the gap (2) count as at its edge. That missed our pass mark, since it lacked over a fifth of the levels. It gave no value for 1 more. The tests of the method as it's run here weren't blind: the calculation, and our rules for which values count, were refined after results on those cases had been seen, though nothing was fitted to them."}, "values": {"host_band_gap_eV": 2.31, "stable_charges": [2, 1, 0], "transition_levels": [{"charges": "+2/+1", "above_valence_band_eV": 0.13, "below_conduction_band_eV": 2.19}, {"charges": "+1/0", "above_valence_band_eV": 2.26, "below_conduction_band_eV": 0.05, "doubt": "One of its states may have a widely spread carrier, so it is less sure"}]}}}, "formation_energy_from_the_elements_in_mid_gap": {"about": "The guest comes from its element at 0 K, and any atom that it replaces returns to its own, so no compound limits their chemical potentials. The Fermi level is in the middle of HSE06's gap, and each method has its own lowest charge there. The elements have r²SCAN's structures and magnetic orders in each method, but for weak moments and moves worth under 0.05 eV, and any change that r²SCAN found in a larger supercell is added in each. Unless it's noted otherwise, the r²SCAN and rev-vdW-DF2 values are VASP's, shifted by our DFT code's difference from it on single points in r²SCAN. The HSE06 value comes from the same code and supercells as its levels, with no dispersion forces. The rev-vdW-DF2 value comes from single points in VASP on r²SCAN's structures and spins, at each charge within 0.5 eV of the lowest in r²SCAN. HSE06's and rev-vdW-DF2's formation energies haven't been checked against measurements. HSE06's value rests on elemental Cr, and a hybrid is poorly suited to a magnetic metal.", "r²SCAN": {"program": "VASP, shifted towards our DFT code", "charge": 1, "energy_eV": 2.09}, "HSE06": {"program": "our DFT code", "charge": 1, "energy_eV": 1.78, "by_charge_with_fermi_level_at_valence_band_top_eV": {"+2": 0.64, "+1": 0.65, "0": 2.85}}, "rev-vdW-DF2": {"program": "VASP, shifted towards our DFT code", "charge": 1, "energy_eV": 2.53}, "agreement": {"on_the_sign": "they agree", "spread_eV": 0.75, "spread_as_percent_of_the_mean_size": 35}}, "explaining_quantities": {"about": "These are for the first supercell, and the charges that came out stable, except those whose energy is only an estimate. Each functional relaxes from the last one's structure, and stops once it's predicted to gain under 8 meV more (16 in r²SCAN, after its first step), so distances may be a few hundredths of an Å off its own minimum, or still the last one's. One k-point can split bonds that should be equal, by as much as 6% for a soft centre in a narrow gap, and so a splitting of that size doesn't show a real distortion. A guest's move off its site may be false too. Orbitals are Kohn–Sham ones at the supercell's one k-point, which misses the band edges, and count from that functional's own valence-band top with no correction for the cell's charge, so they aren't transition levels. The nearest atoms needn't all be bonded.", "host_band_edges_on_r²SCAN's_structure_with_the_mean_potentials_aligned": {"r²SCAN": {"valence_band_top_eV": 0.0, "conduction_band_bottom_eV": 1.85}, "HSE06": {"valence_band_top_eV": -0.25, "conduction_band_bottom_eV": 2.01}}, "host_static_permittivity_in_r²SCAN_principal_values": [11.4, 11.4, 11.4], "r²SCAN": {"moments_and_shares": "within VASP's atomic spheres", "by_charge": {"+2": {"nearest_atoms_Å": {"P": [2.37, 2.38, 2.42, 2.43], "Ga": [2.78, 2.83, 2.83, 2.83, 2.83, 2.9]}, "largest_move_of_a_host_atom_Å": 0.12, "the_cell's_moment_μB": 4, "moment_on_the_guest_μB": 3.21, "highest_filled_orbital": {"eV": -0.11, "percent_on_the_guest": 51}, "lowest_empty_orbital": {"eV": 0.37, "percent_on_the_guest": 44}}, "+1": {"no_atom_moved_in_this_functional": true, "nearest_atoms_Å": {"P": [2.41, 2.41, 2.43, 2.43], "Ga": [2.78, 2.78, 2.79, 2.8, 2.8, 2.8]}, "largest_move_of_a_host_atom_Å": 0.08, "the_cell's_moment_μB": 5, "moment_on_the_guest_μB": 3.44, "highest_filled_orbital": {"eV": 0.36, "percent_on_the_guest": 49}, "lowest_empty_orbital": {"eV": 1.97, "percent_on_the_guest": 28}}, "0": {"nearest_atoms_Å": {"P": [2.33, 2.44, 2.47, 2.49], "Ga": [2.53, 2.77, 2.78, 2.84, 2.86]}, "largest_move_of_a_host_atom_Å": 0.18, "the_cell's_moment_μB": 4, "moment_on_the_guest_μB": 3.12, "highest_filled_orbital": {"eV": 1.65, "percent_on_the_guest": 36}, "lowest_empty_orbital": {"eV": 2.04, "percent_on_the_guest": 30}}, "-1": {"nearest_atoms_Å": {"P": [2.33, 2.34, 2.48, 2.48], "Ga": [2.65, 2.76, 2.76, 2.76, 2.77, 2.84]}, "largest_move_of_a_host_atom_Å": 0.13, "the_cell's_moment_μB": 3, "moment_on_the_guest_μB": 2.71, "highest_filled_orbital": {"eV": 1.78, "percent_on_the_guest": 35}, "lowest_empty_orbital": {"eV": 2.18, "percent_on_the_guest": 20}}}}, "HSE06": {"moments_and_shares": "Hirshfeld's and Voronoi's, in our DFT code", "by_charge": {"+2": {"nearest_atoms_Å": {"P": [2.37, 2.37, 2.43, 2.44], "Ga": [2.79, 2.83, 2.83, 2.84, 2.84, 2.92]}, "largest_move_of_a_host_atom_Å": 0.14, "the_cell's_moment_μB": 4, "moment_on_the_guest_μB": 3.45, "highest_filled_orbital": {"eV": -0.32, "percent_on_the_guest": 2}, "lowest_empty_orbital": {"eV": 0.91, "percent_on_the_guest": 40}}, "+1": {"nearest_atoms_Å": {"P": [2.42, 2.43, 2.44, 2.44], "Ga": [2.79, 2.79, 2.8, 2.8, 2.8, 2.81]}, "largest_move_of_a_host_atom_Å": 0.08, "the_cell's_moment_μB": 5, "moment_on_the_guest_μB": 3.82, "highest_filled_orbital": {"eV": 0.17, "percent_on_the_guest": 26}, "lowest_empty_orbital": {"eV": 2.5, "percent_on_the_guest": 8}}, "0": {"nearest_atoms_Å": {"P": [2.34, 2.44, 2.48, 2.49], "Ga": [2.53, 2.78, 2.8, 2.84, 2.85]}, "largest_move_of_a_host_atom_Å": 0.18, "the_cell's_moment_μB": 4, "moment_on_the_guest_μB": 3.56, "highest_filled_orbital": {"eV": 1.91, "percent_on_the_guest": 17}, "lowest_empty_orbital": {"eV": 2.58, "percent_on_the_guest": 8}}}}, "DD-RSH-CAM": {"moments_and_shares": "Hirshfeld's and Voronoi's, in our DFT code", "by_charge": {"+2": {"nearest_atoms_Å": {"P": [2.38, 2.38, 2.44, 2.46], "Ga": [2.81, 2.84, 2.84, 2.84, 2.85, 2.91]}, "largest_move_of_a_host_atom_Å": 0.15, "the_cell's_moment_μB": 4, "moment_on_the_guest_μB": 3.53, "highest_filled_orbital": {"eV": -0.31, "percent_on_the_guest": 1}, "lowest_empty_orbital": {"eV": 1.39, "percent_on_the_guest": 43}}, "+1": {"nearest_atoms_Å": {"P": [2.43, 2.43, 2.45, 2.45], "Ga": [2.8, 2.8, 2.8, 2.81, 2.8, 2.81]}, "largest_move_of_a_host_atom_Å": 0.09, "the_cell's_moment_μB": 5, "moment_on_the_guest_μB": 3.98, "highest_filled_orbital": {"eV": 0.07, "percent_on_the_guest": 18}, "lowest_empty_orbital": {"eV": 2.61, "percent_on_the_guest": 5}}, "0": {"nearest_atoms_Å": {"P": [2.42, 2.43, 2.45, 2.45], "Ga": [2.75, 2.77, 2.8, 2.81, 2.81, 2.83]}, "largest_move_of_a_host_atom_Å": 0.11, "the_cell's_moment_μB": 4, "moment_on_the_guest_μB": 3.9, "highest_filled_orbital": {"eV": 2.13, "percent_on_the_guest": 6}, "lowest_empty_orbital": {"eV": 2.66, "percent_on_the_guest": 5}}}}}, "structure": {"host": {"relaxed_in": "r²SCAN", "relaxed_by": "our DFT code", "cell": {"a": 5.452}, "sites": [["Ga", "4a", 0, 0, 0], ["P", "4c", 0.25, 0.25, 0.25]], "starting_structure": "a measured one from the Crystallography Open Database"}, "defect_in_r²SCAN": {"supercell_vectors_Å": [[-8.178, 0.0, 8.178], [0.0, 8.178, 8.178], [-8.178, 8.178, 0.0]], "the_16_nearest_atoms_from_the_guest_by_charge_Å": {"+2": [["P", 1.41, 1.31, -1.4], ["P", -1.4, 1.31, 1.41], ["P", -1.36, -1.47, -1.36], ["P", 1.37, -1.47, 1.37], ["Ga", 0.0, 2.78, 0.0], ["Ga", -2.83, -0.06, 0.01], ["Ga", 2.83, -0.06, 0.0], ["Ga", 0.01, -0.06, -2.83], ["Ga", -0.01, -0.06, 2.83], ["Ga", 0.0, -2.9, 0.0], ["P", 1.38, 4.03, 1.38], ["P", -1.38, 4.03, -1.38], ["P", -4.1, 1.3, -1.38], ["P", -1.38, 1.3, -4.1], ["P", 4.1, 1.3, 1.38], ["P", 1.38, 1.3, 4.11]], "+1": [["P", 1.39, 1.38, -1.4], ["P", -1.4, 1.38, 1.39], ["P", -1.4, -1.41, -1.4], ["P", 1.39, -1.42, 1.4], ["Ga", -0.01, 2.78, 0.0], ["Ga", 2.78, -0.02, 0.0], ["Ga", 0.0, -0.02, 2.79], ["Ga", -2.8, -0.02, 0.0], ["Ga", 0.0, -0.02, -2.8], ["Ga", -0.01, -2.8, 0.0], ["P", 1.37, 4.08, 1.37], ["P", -1.38, 4.08, -1.38], ["P", 4.09, 1.35, 1.37], ["P", 1.37, 1.35, 4.1], ["P", 4.09, -1.39, -1.37], ["P", -4.1, 1.35, -1.38]], "0": [["P", -1.11, -1.4, -1.49], ["P", -1.19, 1.54, 1.48], ["P", 1.55, -1.34, 1.37], ["P", 1.53, 1.4, -1.38], ["Ga", -2.53, 0.04, 0.08], ["Ga", 0.21, -2.77, -0.04], ["Ga", 0.19, 0.08, 2.78], ["Ga", 0.19, 2.83, 0.06], ["Ga", 0.22, -0.01, -2.85], ["Ga", 2.95, 0.04, 0.0], ["P", -3.86, 1.38, -1.33], ["P", -3.89, -1.31, 1.39], ["P", -1.17, -4.05, 1.36], ["P", -1.17, -1.32, 4.1], ["P", -1.17, 1.41, -4.1], ["P", -1.16, 4.14, -1.35]], "-1": [["P", 1.33, -1.38, 1.32], ["P", -1.33, -1.39, -1.33], ["P", 1.45, 1.39, -1.45], ["P", -1.46, 1.39, 1.45], ["Ga", 0.0, 2.65, 0.01], ["Ga", -0.05, -0.01, 2.76], ["Ga", -2.76, -0.01, 0.04], ["Ga", 0.06, -0.01, -2.76], ["Ga", 2.77, -0.01, -0.05], ["Ga", 0.0, -2.84, 0.0], ["P", -1.35, 4.05, -1.35], ["P", 1.36, 4.06, 1.35], ["P", 1.36, 1.34, 4.08], ["P", -1.35, 1.34, -4.08], ["P", -4.08, 1.34, -1.36], ["P", 4.09, 1.35, 1.35]]}}}, "notes": {"on all the methods": ["Charges from +4 to −2 were calculated, in a supercell of 54 atoms whose images lie 11.6 Å apart. There, at one mean-value k-point, away from Γ, VASP relaxed 87 defect structures with PBEsol, and then, with r²SCAN, the best at each charge that the defect held. A relaxation stops, often at its first step in the second functional, once it is predicted to gain under 4 meV more in the first or 8 meV in the second (16 after its first step), and that gain is counted. One that runs out of steps may have up to 50 meV left. The size correction (after Kumagai and Oba) uses a static permittivity of 11.4. Of the structures in PBEsol, 40 began from random places, at charges of +2, +1, 0 and −1. Where PBEsol left other forms near the best there, the lowest few were relaxed in r²SCAN too. That stage, with its finds carried to nearby charges, lowered the first supercell's own state by 0.49 eV at 0. Since the first supercell's size can decide between close structures, one more of them, at a charge of 0, was relaxed in r²SCAN in a larger one too. No clearly lower state came of that.", "Only its likeliest places and some random ones were calculated, so a lower one may have been missed.", "A guest that takes a host atom's site, and leaves that atom between the others, can count as this defect too, but the search often misses such forms. The values aren't compared with those of the two as separate defects, which may cost less.", "Only the nearest neighbours are listed, so longer bonds may be left out.", "Every value leaves out spin–orbit coupling, which in r²SCAN narrows the host's gap by 0.03 eV (1%).", "The host was relaxed with its symmetry kept. On a coarser k-mesh that both codes took, VASP's gap with the supercell's PAW files differs from our DFT code's in HSE06 by +0.000 eV (+0.0%), and in DD-RSH-CAM by +0.011 eV (+0.5%).", "DD-RSH-CAM's share of exact exchange comes from the electronic permittivity in r²SCAN, and wasn't made self-consistent. Fitted to the screening in the random-phase approximation on r²SCAN's bands, its inverse range is 1.25 Å⁻¹.", "The search can still miss a lower structure. In 91 settled defects of a random sample, twelve further random starting structures at each charge that they held lowered the least energy at some Fermi level by over 0.1 eV in 11, in r²SCAN's first supercell. The median of those falls was 0.4 eV (17% of the gap), and the largest 1.9 eV. Counting unstable charges too, 27 of 424 states fell by over 0.1 eV. This record's values include no such further random structures.", "At a charge of 0, the stage with random starts replaced the search's earlier state, for a gain of under 0.5 eV. That earlier state may not have gone on to any larger supercell or hybrid, where it could be the lower. ", "To scale any error here, 0.1 eV is 4.4% of this crystal's gap in HSE06. The tests and other runs of ours that the methods' notes cite mostly used earlier builds of the programs."], "on r²SCAN": ["Aligned by the mean electrostatic potential, HSE06's valence-band top lies 0.25 eV below r²SCAN's, and its conduction-band bottom 0.16 eV above r²SCAN's, whose gap is 1.85 eV with the supercell's settings. Unless it is said below, a deep level stays put while those edges move, so its depth changes by that edge's shift.", "With r²SCAN, VASP also relaxed the states that are stable or nearly so in a larger supercell, of 128 atoms whose images lie 15.4 Å apart, and corrected them likewise. That changed their energies by +0.08 eV at +2, −0.01 eV at +1, +0.01 eV at 0 and −0.05 eV at −1. The results include those changes, while the structures and the relaxation that follows a capture are the first cell's. Any other charge takes the change of the nearest one that was repeated. Counting from the valence-band top, the first cell alone gave (+2/+1) at 0.21 eV; (+1/0) at 1.99 eV.", "Where one more hole or electron leaves the structure and the other spins much as they were, the number of such carriers that are taken to move with their band edge grows by at most one, and beyond the stable charges it doesn't fall. ", "At a charge of +2, with four unpaired electrons and 94% of the atoms' spin on one Cr, it has 4 P at 2.37 to 2.43 Å and 5 Ga at 2.78 to 2.83 Å. At a charge of +1, with five unpaired electrons and 90% of the atoms' spin on one Cr, it has 4 P at 2.42 Å and 6 Ga at 2.79 Å. At a charge of 0, with four unpaired electrons and 92% of the atoms' spin on one Cr, it has 4 P at 2.33 to 2.49 Å and 4 Ga at 2.53 to 2.84 Å. At a charge of −1, with three unpaired electrons and 90% of the atoms' spin on one Cr, it has 4 P at 2.33 to 2.48 Å and 6 Ga at 2.65 to 2.84 Å.", "From its element at 0 K, whatever else that would form, it costs 0.19 eV less.", "At a charge of 0 the defect can capture a hole from the valence-band top, which frees 2.00 eV. Of that relaxation, 0.05 eV is the correction for the cell's size, mostly for the ions' polarisation beyond it. The motion and its forces are only those within the cell. By the forces that set off that motion, the phonons' mean energy is 27 meV, and so the Huang–Rhys factor is 11. That makes the band 0.21 eV wide at half its height in the cold, and 0.30 eV at 300 K. The two states' parabolas cross 2.4 eV up, which is the classical barrier to capture without light. Any error in HSE06's gap passes into these energies. Stiff modes rule the phonons' mean energy, so the Huang–Rhys factor is a lower bound. This isn't the light of a transition within Cr's own d or f shells, which wasn't calculated. In our tests of an earlier version of this method in GaN, emission peaks were 0.15 to 0.9 eV too low, or 4 to 26% of its gap.", "Where Cr has a partly filled d or f shell, its levels are less sure, since r²SCAN misplaces such a shell. That near the valence-band top, and at so high a charge, (+2/+1) may not lie in the gap at all, given the error of the correction for the cell's size.", "No formation energy is given at a charge of +4, where the spin that lay lowest in PBEsol had some of its charge in a band, so that the one that was kept may be an excited state.", "At a charge of +3 and −2, where it isn't stable, the last carriers may be the band's own, which only so small a cell holds near the defect. The size correction reaches 1.8 eV in the first supercell, so the energy at a charge of +3 is less sure. The level (+2/+1) lies inside r²SCAN's own valence band, and would leave the gap if it moved with that edge to HSE06's. The level (0/−1) lies inside r²SCAN's own conduction band, and would leave the gap if it moved with that edge to HSE06's. The level (0/−1) lies so near the conduction-band bottom that the charge −1 may not be stable.", "The chemical potentials rest on energies at 0 K in r²SCAN, by our DFT code, of the elements, the host and any competing phases, each relaxed within its symmetry and searched for lower magnetic states in small cells. Those phases were picked from lists of known and predicted crystals by earlier calculations and learned potentials' estimates, so one may have been missed. Unmeasured cells that seem to be only the host with a little of the guest weren't counted."], "on HSE06": ["Our DFT code then relaxed the perfect cell and eight of the defect's structures in HSE06, on the same lattice. The perfect cell's atoms hardly moved. The valence-band top is the perfect cell's highest level, moved by HSE06's step from its k-point to the true top, and the gap of 2.3 eV is HSE06's by our DFT code.", "At each structure's end our DFT code searched for a lower electronic state, with the net spin free. The atoms were held in that search, so it can miss a state that is lower only once they have moved. For the states that count it found none more than 0.03 eV lower.", "With r²SCAN, VASP also relaxed the states that are stable or nearly so in a larger supercell, of 128 atoms whose images lie 15.4 Å apart, and corrected them likewise. That changed their energies by +0.08 eV at +2, −0.01 eV at +1, +0.01 eV at 0 and −0.05 eV at −1. HSE06 wasn't run in that cell, and its energies at those charges are given the same changes. Any other charge takes the change of the nearest one that was repeated.", "As the Fermi level rises through the gap, the defect's charge goes from +2 to +1, then 0. (+2/+1) lies 0.01 eV above the valence-band top and 2.25 eV below the conduction-band bottom. (+1/0) lies 2.20 eV above the valence-band top and 0.06 eV below the conduction-band bottom. No negative state was found to be stable in the gap (though the crossing (0/−1) lies only 0.20 eV inside the conduction band).", "Counting from the valence-band top, the study from r²SCAN's energies, in the same gap, has (+2/+1) at 0.12 eV; (+1/0) at 2.00 eV; (0/−1) at 2.25 eV.", "At a charge of +1, with five unpaired electrons and 76% of the atoms' spin on one Cr, it has 4 P at 2.43 Å and 6 Ga at 2.80 Å. At a charge of 0, with four unpaired electrons and 83% of the atoms' spin on one Cr, it has 4 P at 2.34 to 2.49 Å and 5 Ga at 2.53 to 2.85 Å.", "In HSE06 some of the charge is in a band at a charge of +4, so that state is left out.", "The defect's own relaxation in HSE06 gained 0.01 eV at +3, 0.01 eV at +2, 0.01 eV at +1, 0.01 eV at 0, 0.02 eV at −1 and 0.03 eV at −2.", "Where Cr has a partly filled d or f shell, its levels are less sure, since its starting structures and spins come from semilocal functionals, and a hybrid too can misplace such a shell. That near the valence-band top, and at so high a charge, (+2/+1) may not lie in the gap at all, given the error of the correction for the cell's size."], "on DD-RSH-CAM": ["Our DFT code then relaxed the perfect cell and nine of the defect's structures in DD-RSH-CAM, on the same lattice. The perfect cell's atoms hardly moved. The valence-band top is the perfect cell's highest level, moved by DD-RSH-CAM's step from its k-point to the true top, and the gap of 2.3 eV is DD-RSH-CAM's by our DFT code. DD-RSH-CAM's share of exact exchange falls from 100% at short range to 11% at long range, which is the inverse of the crystal's electronic permittivity, and is half way between at 0.4 Å.", "A carrier is widely spread in the hybrid. Such an electron's level is less sure, and for interstitial 3d metals in Si has come out too shallow.", "At each structure's end our DFT code searched for a lower electronic state, with the net spin free. The atoms were held in that search, so it can miss a state that is lower only once they have moved. For the states that count it found none more than 0.03 eV lower.", "At a charge of 0 the defect was also relaxed from the structure and spin that it has in HSE06, which gave no clearly lower state that it holds tightly.", "With r²SCAN, VASP also relaxed the states that are stable or nearly so in a larger supercell, of 128 atoms whose images lie 15.4 Å apart, and corrected them likewise. That changed their energies by +0.08 eV at +2, −0.01 eV at +1, +0.01 eV at 0 and −0.05 eV at −1. DD-RSH-CAM wasn't run in that cell, and its energies at those charges are given the same changes. Any other charge takes the change of the nearest one that was repeated.", "As the Fermi level rises through the gap, the defect's charge goes from +2 to +1, then 0. (+2/+1) lies 0.13 eV above the valence-band top and 2.19 eV below the conduction-band bottom. (+1/0) lies 2.26 eV above the valence-band top and 0.05 eV below the conduction-band bottom. No negative state was found to be stable in the gap (though the crossing (0/−1) lies only 0.21 eV inside the conduction band).", "Counting from the valence-band top, the study from r²SCAN's energies, in HSE06's gap of 2.3 eV, has (+2/+1) at 0.12 eV; (+1/0) at 2.00 eV; (0/−1) at 2.25 eV. That puts (+2/+1) 2.14 eV, (+1/0) 0.26 eV and (0/−1) 0.01 eV below HSE06's conduction-band bottom.", "At a charge of +2, with four unpaired electrons and 87% of the atoms' spin on one Cr, it has 4 P at 2.38 to 2.46 Å and 5 Ga at 2.81 to 2.85 Å. At a charge of 0, with four unpaired electrons and 82% of the atoms' spin on one Cr, it has 4 P at 2.42 to 2.45 Å and 6 Ga at 2.75 to 2.83 Å.", "In DD-RSH-CAM some of the charge is in a band at a charge of +4 and +3, so those are left out.", "The defect's own relaxation in DD-RSH-CAM gained 0.02 eV at +2, 0.02 eV at +1, 0.12 eV at 0, 0.13 eV at −1 and 0.13 eV at −2. At a charge of 0 a carrier has a wide orbital, which in so small a cell gains up to 0.19 eV too much by exchange with itself, so it may be bound that much less.", "Where Cr has a partly filled d or f shell, its levels are less sure, since its starting structures and spins come from semilocal functionals, and a hybrid too can misplace such a shell. That near the valence-band top, and at so high a charge, (+2/+1) may not lie in the gap at all, given the error of the correction for the cell's size."]}, "run_times": ["HSE06 single point, with a search for lower states, in our DFT code (54 atoms): 11 s on one H100.", "HSE06 relaxation, with a search for lower states, in our DFT code (54 atoms): 16 s on one H100.", "HSE06 band edges of the host in our DFT code (2 atoms): 7 s on 16 vCPUs (AMD EPYC).", "HSE06 relaxation, with a search for lower states, in our DFT code, 8 runs (55 atoms): 571 to 1,686 s each on 8 vCPUs (AMD EPYC, Intel Xeon).", "DD-RSH-CAM single point, with a search for lower states, in our DFT code (54 atoms): 19 s on one H200.", "DD-RSH-CAM relaxation, with a search for lower states, in our DFT code (54 atoms): 13 s on one H100.", "DD-RSH-CAM band edges of the host in our DFT code (2 atoms): 9 s on 16 vCPUs (AMD EPYC).", "DD-RSH-CAM relaxation, with a search for lower states, in our DFT code, 9 runs (55 atoms): 878 to 4,691 s each on 8 vCPUs (AMD EPYC, Intel Xeon).", "HSE06 single point of a reference in our DFT code (2 atoms): 29 s on 8 vCPUs (AMD EPYC).", "r²SCAN single point, with a search for lower states, in our DFT code, 5 runs (54 to 55 atoms): 66 to 152 s each on 8 vCPUs (AMD EPYC, Intel Xeon).", "r²SCAN single point of a reference in our DFT code (2 atoms): 8 s on 8 vCPUs (AMD EPYC)."]}